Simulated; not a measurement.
{"formula": "Fe6GaGe", "space_group": "P4/mmm", "property": "shifts of the vibrations at Γ with pressure", "method": {"name": "harmonic modes at Γ, from force constants by displacements in r²SCAN, in cells with 2% less and more volume, with the shape and atoms relaxed, in the same magnetic order", "program": "The DFT code, with our own scripts for the modes and their slopes", "known_error": "In our only test on a metal, Sb, the slope was nearly twice the measured one, while in 14 insulators without moments, half of 62 measured slopes, all under 10 cm⁻¹ per GPa, were met within 0.4."}, "notes": ["A Grüneisen parameter is −d ln ν/d ln V, and a slope is that times the frequency over the bulk modulus, both at zero pressure and 0 K.", "In our tests, two codes' Grüneisen parameters differed by up to 0.15 for lines above 170 cm⁻¹, and mostly by up to 0.4 for those from 90 to 150, and none under 90 was compared. For a line near 90 cm⁻¹ that pressure softens fast, they were −5.9 and −4.4.", "In our tests on 20 non-magnetic metals in r²SCAN, 1.5 times the k-points along each axis changed the highest line's Grüneisen parameter by 3% or less in 18, and by 10 and 14% in the other two.", "The k-points can move a metal's low modes far: in our tests a denser mesh raised one by half in one metal, and made a large imaginary one real in another.", "The remaining notes are on the crystal's structure and ground state.", "r²SCAN can give a metal moments that are too large, or that the real one lacks, and can choose the wrong order."], "caution": "Some of these results are doubtful; see the notes after them.", "structure": {"cell": {"a": 3.649, "c": 7.276}, "sites": [["Fe", "1a", 0, 0, 0], ["Fe", "1b", 0, 0, 0.5], ["Fe", "4i", 0, 0.5, 0.2503], ["Ga", "1c", 0.5, 0.5, 0], ["Ge", "1d", 0.5, 0.5, 0.5]], "relaxed_in": "r²SCAN", "starting_structure": "a guess, made by putting other elements into another crystal's structure, and relaxing or resizing it with learned potentials"}, "values": {"highest_mode_slope_cm-1_per_GPa": 3.3, "highest_mode_gruneisen_parameter": 1.74, "least_gruneisen_parameter_of_modes_from_50_cm-1": 1.5, "modes": [{"frequency_cm-1": 154, "symmetry": "Eu", "allowed_in": "infrared", "gruneisen_parameter": 1.6, "slope_cm-1_per_GPa": 1.6, "kinetic_energy_and_motion": "Ge 39%, Ga 34%, Fe 28%"}, {"frequency_cm-1": 162, "symmetry": "Eg", "allowed_in": "Raman", "gruneisen_parameter": 1.5, "slope_cm-1_per_GPa": 1.5, "kinetic_energy_and_motion": "Fe 100%"}, {"frequency_cm-1": 188, "symmetry": "A2u", "allowed_in": "infrared", "gruneisen_parameter": 1.98, "slope_cm-1_per_GPa": 2.3, "kinetic_energy_and_motion": "Fe 89%"}, {"frequency_cm-1": 198, "symmetry": "A2u", "allowed_in": "infrared", "gruneisen_parameter": 1.52, "slope_cm-1_per_GPa": 1.9, "kinetic_energy_and_motion": "Ge 64%, Fe 36%; stretches Fe–Ge"}, {"frequency_cm-1": 198, "symmetry": "Eu", "allowed_in": "infrared", "gruneisen_parameter": 1.53, "slope_cm-1_per_GPa": 1.9, "kinetic_energy_and_motion": "Fe 47%, Ga 27%, Ge 26%"}, {"frequency_cm-1": 203, "symmetry": "A2u", "allowed_in": "infrared", "gruneisen_parameter": 1.52, "slope_cm-1_per_GPa": 1.9, "kinetic_energy_and_motion": "Ga 72%, Fe 21%"}, {"frequency_cm-1": 209, "symmetry": "B1g", "allowed_in": "Raman", "gruneisen_parameter": 2.16, "slope_cm-1_per_GPa": 2.8, "kinetic_energy_and_motion": "Fe 100%"}, {"frequency_cm-1": 225, "symmetry": "A1g", "allowed_in": "Raman", "gruneisen_parameter": 2.07, "slope_cm-1_per_GPa": 2.9, "kinetic_energy_and_motion": "Fe 100%"}, {"frequency_cm-1": 236, "symmetry": "Eu", "allowed_in": "infrared", "gruneisen_parameter": 1.76, "slope_cm-1_per_GPa": 2.6, "kinetic_energy_and_motion": "Fe 99%"}, {"frequency_cm-1": 237, "symmetry": "B2u", "allowed_in": "neither Raman nor infrared", "gruneisen_parameter": 1.76, "slope_cm-1_per_GPa": 2.6, "kinetic_energy_and_motion": "Fe 100%"}, {"frequency_cm-1": 255, "symmetry": "Eg", "allowed_in": "Raman", "gruneisen_parameter": 1.74, "slope_cm-1_per_GPa": 2.8, "kinetic_energy_and_motion": "Fe 100%"}, {"frequency_cm-1": 265, "symmetry": "Eu", "allowed_in": "infrared", "gruneisen_parameter": 1.87, "slope_cm-1_per_GPa": 3.1, "kinetic_energy_and_motion": "Fe 73%, Ga 15%; stretches Fe–Ge"}, {"frequency_cm-1": 306, "symmetry": "Eu", "allowed_in": "infrared", "gruneisen_parameter": 1.77, "slope_cm-1_per_GPa": 3.4, "kinetic_energy_and_motion": "Fe 83%; stretches Fe–Ge"}, {"frequency_cm-1": 307, "symmetry": "A2u", "allowed_in": "infrared", "gruneisen_parameter": 1.74, "slope_cm-1_per_GPa": 3.3, "kinetic_energy_and_motion": "Fe 83%; stretches Fe–Ge"}], "bulk_modulus_GPa": 160, "percent_change_of_axes_for_1_percent_of_volume": {"a": 0.34, "c": 0.31}}, "ground_state": {"method": "r²SCAN", "program": "dft", "energy_above_hull_meV_per_atom": 0, "magnetic_order": "ferromagnetic"}, "notes_on_the_results": {"notes": ["If it's really a metal, free electrons largely hide the infrared lines.", "A separate calculation of its harmonic spectrum, by frozen waves, found no imaginary mode at its own wavevectors.", "The remaining notes are on the crystal's structure and ground state.", "Learned potentials relaxed some other structures of this formula and put them higher, and DFT didn't calculate them, so one may still be lower."]}, "run_times": {"this_property": ["r²SCAN relaxation in a fixed cell, 5 runs (8 atoms, 968 k-points, spin-polarised): from 11 s (1 step) to 19 s (3 steps) on 16 vCPUs (AMD EPYC), summing to 77 s.", "r²SCAN finite-difference Γ-point phonons with their ground state, 3 runs (8 atoms, 968 k-points, spin-polarised): 6.8 to 7.4 min each on 16 vCPUs (Intel Xeon), summing to 22 min.", "Together these used 6.1 vCPU-hours."]}}